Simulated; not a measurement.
{"formula": "Cs4Y3NpSe8", "space_group": "R-3m", "property": "magnetic ground state among collinear orders", "method": {"name": "r²SCAN+rVV10", "program": "dft", "known_error": "On compounds of Ce, Yb and the actinides in our tests, it told rightly whether a magnet has a net moment or is an antiferromagnet in 29 of 41, and gave moments to 30 of 43 that have no magnetic order."}, "notes": ["The moments are spins alone, and a site's is that within a sphere whose radius is about 0.4 of its atom's shortest bond.", "The values with spin–orbit coupling rest on a further run, with no atom moved and the spins started along c. All the others leave it out. A small change in an actinide's spin doesn't show that the coupling matters little.", "A partly filled 5f shell has several states in r²SCAN, and a calculation can end in one that is up to 0.1 eV per atom above the lowest, with another gap and another ranking of the magnetic orders.", "The moments on neptunium are the spins alone, without the orbital moment, which opposes the spin and is usually as large or larger. The real moments on neptunium, and their order, may be quite different, or they may vanish.", "r²SCAN puts the filled 5f levels of neptunium too high and the empty ones too low, so the real gap may be much wider than r²SCAN's.", "With spin–orbit coupling a gap in r²SCAN+rVV10 is usually too narrow, so it needn't be nearer the real one than the gap without."], "caution": "Some of these results are doubtful; see the notes after them.", "values": {"magnetic_order": "ferromagnetic", "kind_of_order_is_decided_in_this_method": false, "net_moment_μB_per_formula_unit": 4.0, "magnetisation_T": 0.09, "site_moments_μB": {"Np": 3.73}, "with_spin_orbit": {"sizes_of_spin_moments_μB": {"Np": 3.59}, "net_spin_moment_μB_per_formula_unit": 3.88}, "without_it_on_the_same_k_points": {"sizes_of_spin_moments_μB": {"Np": 3.73}, "net_spin_moment_μB_per_formula_unit": 4.0}, "list_of_orders_from_another_structure_or_filling": [{"order": "spins opposed in none of the Np–Np pairs at 8.49 Å and all at 9.66 Å", "energy_meV_per_magnetic_atom": -201}, {"order": "parallel spins", "energy_meV_per_magnetic_atom": 0}, {"order": "spins opposed in 2/3 of the Np–Np pairs at 8.49 Å and 1/3 at 9.66 Å", "energy_meV_per_magnetic_atom": 0.4}, {"order": "spins opposed in 2/3 of the Np–Np pairs at 8.49 Å and 2/3 at 9.66 Å", "energy_meV_per_magnetic_atom": 0.8}]}, "structure": {"cell": {"a": 8.494, "c": 24.954}, "sites": [["Cs", "3a", 0, 0, 0], ["Cs", "9e", 0.5, 0, 0], ["Y", "9d", 0.5, 0, 0.5], ["Np", "3b", 0, 0, 0.5], ["Se", "6c", 0, 0, 0.2288], ["Se", "18h", 0.1637, 0.8363, 0.1039]], "relaxed_in": "r²SCAN+rVV10", "starting_structure": "a calculated one from the Alexandria database"}, "ground_state": {"method": "r²SCAN+rVV10", "program": "dft", "energy_above_hull_meV_per_atom": 3}, "notes_on_the_results": {"notes": ["By their coarse meshes of k-points, the list's energies can be several meV off.", "The runs in the list of orders had another structure, spin state or filling of the orbitals than the ground state, so their energies don't measure the coupling of its spins.", "The magnetic order is undecided, since the lowest states are too close to rank with confidence. One of them has opposed spins and no net moment, and the values are for another.", "This is the lowest state found from ten collinear starts. The list's distances and energies, per Np, are from rougher runs with fewer k-points, on one structure close to the final one. With the two compared states relaxed and with the full k-points, the best other state lies within 0.1 meV per Np of it. The gap depends on the order: in r²SCAN+rVV10 and on the same k-points, another state, with opposed spins and no net moment, has a gap that is 0.09 eV wider.", "Parallel spins gain 491 meV per Np on leaving the crystal's symmetry, under which the electrons share a degenerate level's orbitals equally. That comes from filling some of those orbitals rather than others, together with the distortion, and mostly from the filling if the atoms hardly move.", "Spin–orbit coupling, which the search of orders leaves out, splits an f shell's levels by itself, so the real crystal may gain nothing by distorting."]}}